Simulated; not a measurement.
{"formula": "MgZnGa6", "space_group": "P4/mmm", "property": "orbital make-up of the electronic states", "method": {"name": "r²SCAN, with Löwdin's projections of the states", "program": "our DFT code", "known_error": "In our tests on 61 crystals, our DFT code and VASP agreed within 0.05 eV on a centre and 1 point on a share nine times in ten, but another choice of orbitals often changes a share by 10 to 60% of itself, and typically moves a centre by 0.1 eV, or by 0.3 for an early metal's d and 0.7 for a metal's p."}, "notes": ["Our DFT code projects the states on free atoms' orbitals, made orthogonal by Löwdin's method, and our own script averages over energy, so counts and shares are approximate.", "A shell's centre is the mean energy of the middle 80% of its filled states, over all its element's atoms, and its marks are the means around their 10% and 90% points. Its count includes its share of the bonds, so a formally empty shell has one too.", "In our tests against measurement (in arXiv:1505.05245 and arXiv:2007.11150), r²SCAN put the d states of Zn and Cd 1.6 to 3.2 eV too high.", "Energies are from the Fermi level, and states are counted down to −17 eV. A shell may have gaps between its marks, so its centre is a mean and needn't be a level. Weight in a distant band can pull a mark far out, and the centre too.", "Densities of states are of both spins, and are converged to about 5%, except beside narrow peaks and in dips. Those at the Fermi level are averaged over about 0.1 eV, so beside a steep edge they take in its tail.", "The rest of the states lies in shells that aren't named, such as most elements' outer s, or in no orbital, as between the atoms. Most metals' empty p shells aren't projected on, so their neighbours' counts and shares take in part of that weight."], "values": {"filled_shells": {"Zn 3d": {"electrons_per_atom": 9.9, "centre_eV": -8.03, "lower_mark_eV": -8.3, "upper_mark_eV": -7.7}, "Ga 4s": {"electrons_per_atom": 1.2, "centre_eV": -6.38, "lower_mark_eV": -10.4, "upper_mark_eV": -1.5}, "Ga 4p": {"electrons_per_atom": 2.3, "centre_eV": -4.0, "lower_mark_eV": -8.9, "upper_mark_eV": -0.9}}, "states_at_the_fermi_level_per_eV_per_atom": 0.27, "mean_states_per_eV_per_atom_in_ranges_from_the_fermi_level": {"−1.5 to 0 eV": 0.31, "−0.3 to 0 eV": 0.26, "0 to 0.3 eV": 0.31, "0 to 1.5 eV": 0.34}, "shares_at_the_fermi_level_percent": {"Ga 4p": 60, "Ga 4s": 27, "Zn 3d": 1, "the rest": 12}, "states_at_the_fermi_level_per_eV_per_atom_of_its_element": {"Zn 3d": 0.017, "Ga 4s": 0.098, "Ga 4p": 0.21}}, "structure": {"cell": {"a": 4.051, "c": 9.06}, "sites": [["Mg", "1a", 0, 0, 0], ["Zn", "1b", 0, 0, 0.5], ["Ga", "2h", 0.5, 0.5, 0.1347], ["Ga", "4i", 0, 0.5, 0.3158]], "relaxed_in": "r²SCAN", "starting_structure": "a calculated one from the Alexandria database"}, "ground_state": {"method": "r²SCAN", "program": "our DFT code", "energy_above_hull_meV_per_atom": 76, "magnetic_order": "none"}, "notes_on_the_results": {"notes": ["Within 1.5 eV of the Fermi level the density of states, per eV and atom and averaged over about 0.1 eV, is highest (0.37) at the upper end of that range. Within 1.5 eV of the Fermi level it is lowest (0.25) at −0.10 eV.", "The remaining notes are on the crystal's structure and ground state.", "The crystal's relaxation began in space group C2/m with 8 atoms in the primitive cell, and ended within 0.03 Å of the higher symmetry of space group P4/mmm."]}, "run_times": {"this_property": ["Our DFT code, r²SCAN single point with density of states (8 atoms, 324 k-points, 2,048-point k-mesh for the density of states): 34 s on 16 vCPUs (Intel Xeon)."]}}